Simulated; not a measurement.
{"material": "amorphous Si₇₂Y₂₈ oxynitride with 10% N", "nominal_atomic_percent": {"N": 6.39, "O": 57.53, "Si": 25.98, "Y": 10.1}, "how_its_cells_were_made": "The learned potential PET-MAD-S 1.6 cooled 6 melts of about 99 atoms (starting temperature 3900 to 4400 K) at 86 to 97 K/ps, with its pressure corrected to DFT's, to 45% of their starting temperature, and then to 300 K in a few ps. VASP, in r²SCAN+rVV10 without spin, then relaxed each glass's atoms and volume at 0 K. Springs kept the hot anions from pairing. So fast a quench leaves more disorder than a real glass has, and the composition may really crystallise or unmix.", "cell": "Number 5 of 6. One cell's values scatter about the glass's.", "atoms_in_the_cell": {"N": 7, "O": 57, "Si": 27, "Y": 9}, "structure": {"method": "A learned potential's quench, last relaxed in r²SCAN+rVV10 by our DFT code.", "cubic_cell_side_angstrom": 10.957, "positions_angstrom": {"N": [[10.81, 3.11, 6.82], [1.75, 8.83, 7.62], [5.98, 4.46, 9.26], [0.91, 10.43, 3.44], [8.2, 6.03, 3.02], [4.12, 5.21, 0.08], [4.5, 5.37, 6.02]], "O": [[2.15, 5.53, 2.8], [1.96, 9.96, 0.28], [5.2, 7.74, 10.49], [2.5, 2.92, 5.78], [7.86, 2.43, 0.3], [3.37, 0.15, 2.21], [5.68, 3.5, 1.08], [3.21, 2.48, 8.51], [8.81, 10.57, 3.15], [9.3, 8.96, 10.17], [9.86, 6.28, 0.85], [6.17, 7.59, 5.34], [0.23, 8.43, 5.3], [10.51, 1.95, 4.36], [3.27, 6.83, 9.04], [10.9, 3.95, 2.71], [4.64, 1.37, 6.35], [0.85, 2.81, 9.54], [6.91, 8.06, 1.76], [6.57, 9.62, 3.56], [4.23, 7.85, 6.91], [1.58, 4.6, 7.67], [4.03, 9.41, 8.88], [4.67, 10.33, 0.19], [10.19, 4.84, 9.06], [6.26, 1.24, 2.22], [0.68, 8.33, 1.68], [2.83, 1.43, 10.92], [10.47, 1.48, 1.65], [6.22, 3.45, 6.83], [1.74, 2.11, 2.93], [8.09, 2.88, 8.55], [6.24, 10.38, 5.87], [6.9, 5.71, 0.58], [5.07, 3.17, 4.26], [10.77, 6.48, 3.43], [5.44, 5.96, 2.75], [10.71, 10.11, 7.19], [7.78, 3.28, 2.78], [8.59, 0.48, 9.65], [2.94, 7.58, 0.72], [8.38, 8.82, 5.44], [7.89, 5.46, 7.52], [10.11, 7.37, 7.42], [6.9, 4.91, 4.85], [3.56, 7.61, 4.44], [9.23, 8.4, 2.47], [9.18, 4.13, 4.89], [0.87, 7.75, 10.02], [7.91, 10.23, 0.93], [1.96, 0.48, 6.61], [8.56, 1.56, 5.94], [6.2, 1.36, 9.3], [6.71, 9.59, 9.53], [1.44, 0.37, 9.06], [0.98, 4.9, 5.03], [3.2, 0.72, 4.51]], "Si": [[8.03, 4.51, 3.76], [1.27, 3.87, 6.21], [6.78, 6.49, 2.03], [6.82, 9.09, 5.11], [7.13, 4.18, 8.11], [7.65, 1.83, 9.78], [2.14, 1.81, 9.48], [1.56, 8.34, 0.35], [2.15, 0.54, 3.26], [1.29, 10.49, 7.73], [9.66, 2.69, 5.61], [5.55, 4.2, 5.44], [6.91, 2.53, 1.61], [7.8, 9.37, 2.38], [0.76, 5.13, 3.43], [5.75, 4.74, 10.88], [9.58, 6.81, 2.29], [3.88, 6.79, 10.62], [8.11, 9.99, 10.28], [4.56, 7.02, 5.55], [0.21, 3.81, 8.43], [0.2, 8.47, 6.91], [3.11, 1.43, 6.01], [5.2, 9.29, 10.02], [0.11, 2.34, 2.81], [3.26, 8.21, 8.1], [3.23, 10.94, 0.59]], "Y": [[5.39, 0.71, 4.03], [8.54, 6.61, 5.89], [4.01, 4.49, 2.44], [10.4, 10.29, 1.53], [3.91, 4.54, 8.28], [6.61, 1.16, 7.22], [10.0, 10.53, 4.88], [1.64, 8.14, 3.65], [9.91, 6.86, 9.75]]}}, "density": {"method": "The volume that VASP's r²SCAN+rVV10 gave after the learned potential's quench.", "known_error": "It was 4% from the measured density (root mean square) in 45 oxide glasses and dense films.", "g_per_cm3": 3.24}, "thermal_conductivity": {"method": "Calculated by the harmonic theory of Allen and Feldman, in r²SCAN+rVV10 without spin, by our plane-wave PAW DFT code. That relaxed the cell's atoms again at its volume, to 0.003 eV/Å, and found its force constants by perturbation theory, at 500 eV and Γ. They were interpolated to 4×4×4 wavevectors, with the long-ranged forces of the Born charges. A mode's diffusivity sums its couplings to the others by the heat flux, and we gave that sum's delta function a Gaussian's standard deviation of 1.4 meV, which is four spacings of the lower half of the modes. The modes have Bose–Einstein statistics, and the structure is frozen at every temperature. Anharmonicity, the long free paths of sound waves, any electrons' heat and a film's interfaces are left out.", "known_error": "It usually reads low, and it failed its check on films. For about 55 bulk oxide glasses at room temperature, it gave a median 0.8 of the measured value, and 0.65 to 1.1 for eight in ten. About a quarter of those were measured as diffusivities, which we multiplied by our own heat capacities. For 19 oxide and nitride films the median was 0.8 too, but that range was 0.5 to 1.6, and it predicted the changes between one laboratory's films no better than assuming none. In–Zn and In–Ga–Zn oxides read 0.45 to 0.75, and no oxide of Hf or Zr could be checked. Other temperatures are nearly unchecked, and the cold values can be much lower still, as Si₃N₄'s was at 100 K.", "at_300_k_w_per_m_k": 0.768, "along_x_y_and_z_at_300_k_w_per_m_k": [0.692, 0.82, 0.794], "by_temperature_w_per_m_k": {"100 K": 0.386, "150 K": 0.533, "200 K": 0.636, "250 K": 0.712, "300 K": 0.768, "400 K": 0.847, "500 K": 0.896, "600 K": 0.928}}, "dielectric_response": {"method": "Perturbation theory in r²SCAN+rVV10 by our DFT code, on a shifted 2×2×2 mesh, with the ions' part from the harmonic modes at Γ. One soft mode can dominate that part in a cell.", "known_error": "These weren't themselves checked against measurements. In 356 oxide cells both constants were a median 2% above those of a method in VASP, whose static constant erred by about 25% against measured oxides. That one was 1.6 to 1.8 times too high for five of nine films with much La or Zr, and only 0.4 to 0.6 of the four highest measured constants, those of Nb₂O₅, SrTa₂O₆, LaLuO₃ and a bismuth borate.", "electronic_dielectric_constant": 2.87, "static_dielectric_constant": 8.22, "mean_born_charges_e": {"N": -2.16, "O": -1.83, "Si": 3.23, "Y": 3.6}}, "run_times": ["r²SCAN+rVV10 relaxation, perturbation theory with a field and Allen–Feldman sums in our DFT code (100 atoms): 411 s on 16 vCPUs (AMD EPYC)."]}